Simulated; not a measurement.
{"formula": "Cu4BrCl5", "space_group": "Pmmn", "property": "magnetic ground state among collinear orders", "method": {"name": "r²SCAN", "program": "dft", "known_error": "On insulators without a U in our tests, it told rightly whether a magnet has a net moment or is an antiferromagnet in 124 of 135, missed measured ordered moments by 0.4 μB on average, and gave an order to 9 of 22 that really have none. Its competing phases and elements may have used any of our builds. Put on one zero, their energies agreed within 0.13 meV per atom in nine of ten, but about one magnetic run in fifty ended in another state."}, "notes": ["The moments are spins alone, and a site's is that within a sphere whose radius is about 0.4 of its atom's shortest bond.", "A label such as Cu1 counts that element's sites, in the structure's order.", "r²SCAN binds monovalent Cu in halides too weakly against divalent Cu and the metal, by 0.3 to 0.5 eV for each Cu atom in our tests against measurement. So it makes the real CuCl, CuBr and CuI unstable, and halides with less Cu too stable."], "caution": "Some of these results are doubtful; see the notes after them.", "values": {"magnetic_order": "ferromagnetic", "kind_of_order_is_decided_in_this_method": true, "net_moment_μB_per_formula_unit": 2.0, "magnetisation_T": 0.11, "site_moments_μB": {"Cu1": 0.4, "Cu2": 0.28, "Br": 0.08, "Cl1": 0.05, "Cl2": 0.1}, "list_of_orders": [{"order": "parallel spins", "energy_meV_per_magnetic_atom": 0}, {"order": "spins opposed in none of the Cu1–Cu1 pairs at 3.51 Å, none of the Cu1–Cu2 pairs at 4.23 Å, all at 4.34 Å and all at 4.44 Å", "energy_meV_per_magnetic_atom": 1.4}, {"order": "spins opposed in half of the Cu1–Cu1 pairs at 3.51 Å, half of the Cu1–Cu2 pairs at 4.23 Å, half at 4.34 Å and all at 4.44 Å", "energy_meV_per_magnetic_atom": 2.4}]}, "structure": {"origin_choice": 2, "cell": {"a": 7.004, "b": 10.353, "c": 5.876}, "sites": [["Cu", "4e", 0.25, 0.0106, 0.0102], ["Cu", "4f", 0.5207, 0.25, 0.5247], ["Br", "2a", 0.25, 0.25, 0.2748], ["Cl", "2b", 0.25, 0.75, 0.7385], ["Cl", "8g", 0.0015, 0.5791, 0.2247]], "relaxed_in": "r²SCAN", "starting_structure": "a calculated one from the Alexandria database"}, "ground_state": {"method": "r²SCAN", "program": "dft", "energy_above_hull_meV_per_atom": 16}, "notes_on_the_results": {"notes": ["By their coarse meshes of k-points, the list's energies can be several meV off.", "This is the lowest state found from 52 collinear starts. The list's distances and energies, per Cu, are from rougher runs with fewer k-points, on the structure relaxed from parallel spins. With the full k-points, and relaxed only where that promised a gain, the best other state lies 1.5 meV per Cu higher. The best other state turns over less often than the simplest orders do, as with two layers up and two down, or unevenly, as with one spin in four. Against parallel spins, the lowest of the simplest lies at +5.9 meV per Cu with the full k-points. The list leaves out further states, from +2.5 up.", "Without a U, the gap in r²SCAN of a compound with moments on an open d shell can be several times too narrow."]}}